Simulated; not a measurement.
{"series": "Te on Si in 3C-SiC", "what_changes": "the dopant's concentration, and with it the shape of its ordered array", "about": "These values are gathered from the members' own records, and the series may have further members that aren't given here. A pair of members is compared in the methods that have both. The methods disagree on it if two put it in opposite orders, each by more than any stated margin, and it's otherwise too close to tell if one is within that margin. Signs are counted likewise. A percentage is null where the mean size is within the margin. Agreement between methods doesn't show that they're right.", "quantities": [{"quantity": "free electrons for each dopant, with holes negative", "methods_and_checks": ["Plane-wave PAW calculations in VASP 6.6.1 (our patched build) of ordered supercells with the undoped lattice, on r²SCAN's structures (with rVV10 in a layered host), with no spin–orbit coupling. Our own script unfolds their bands onto the host's."], "members": [{"member": "0.926% of the Si sites (4.5×10²⁰ cm⁻³)", "r²SCAN": 2.0, "TASK": 2.0, "LAK": 2.0}, {"member": "1.56% of the Si sites (7.6×10²⁰ cm⁻³)", "HSE06": 2.0, "r²SCAN": 2.0, "TASK": 2.0, "LAK": 2.0}, {"member": "3.12% of the Si sites (1.5×10²¹ cm⁻³)", "note": "Another site or form lies close, and the other methods might prefer it.", "HSE06": 2.0, "r²SCAN": 2.0, "TASK": 2.0, "LAK": 2.0}, {"member": "3.7% of the Si sites (1.8×10²¹ cm⁻³)", "note": "Another site or form lies close, and the other methods might prefer it. In HSE06, r²SCAN, TASK and LAK its effect on the Fermi level is uncertain.", "HSE06": 2.0, "r²SCAN": 2.0, "TASK": 2.0, "LAK": 2.0}, {"member": "6.25% of the Si sites (3.0×10²¹ cm⁻³)", "note": "In HSE06, r²SCAN, TASK and LAK its effect on the Fermi level is uncertain.", "HSE06": 2.0, "r²SCAN": 2.0, "TASK": 2.0, "LAK": 2.0}], "agreement": {"margin": 0.15, "all methods": {"on_each_member's_sign": {"agree": 5, "disagree": 0}, "on_each_pair's_order": {"agree": 0, "disagree": 0, "too_close_to_tell": 10}}, "TASK against r²SCAN": {"on_each_member's_sign": {"agree": 5, "disagree": 0}, "on_each_pair's_order": {"agree": 0, "disagree": 0, "too_close_to_tell": 10}, "mean_difference": 0.0, "mean_absolute_difference_as_percent_of_the_mean_size": 0.0, "mean_absolute_difference_in_changes_between_members_as_percent_of_their_mean_size": null}, "LAK against r²SCAN": {"on_each_member's_sign": {"agree": 5, "disagree": 0}, "on_each_pair's_order": {"agree": 0, "disagree": 0, "too_close_to_tell": 10}, "mean_difference": 0.0, "mean_absolute_difference_as_percent_of_the_mean_size": 0.0, "mean_absolute_difference_in_changes_between_members_as_percent_of_their_mean_size": null}, "HSE06 against r²SCAN": {"on_each_member's_sign": {"agree": 4, "disagree": 0}, "on_each_pair's_order": {"agree": 0, "disagree": 0, "too_close_to_tell": 6}, "mean_difference": 0.0, "mean_absolute_difference_as_percent_of_the_mean_size": 0.0, "mean_absolute_difference_in_changes_between_members_as_percent_of_their_mean_size": null}}}, {"quantity": "the change in the gap between the host's band edges, at the undoped lattice, in eV", "methods_and_checks": ["Plane-wave PAW calculations in VASP 6.6.1 (our patched build) of ordered supercells with the undoped lattice, on r²SCAN's structures (with rVV10 in a layered host), with no spin–orbit coupling. Our own script unfolds their bands onto the host's. None of these functionals has the carriers' dynamical screening, which narrows a real doped crystal's gap, and only the hybrid has part of their exchange. The gap's narrowing by carriers missed our check: for Si in β-Ga₂O₃ and Zn in GaAs, HSE06 gave only about 12% of that inferred from measurements, and the meta-GGAs about 5%. For 11 isovalent dopants in tetrahedral hosts and In₂O₃, HSE06's change of gap, with the lattice free, always had the measured sign, and a median error of 0.02 eV, or 18% (15 to 34% in the meta-GGAs). It missed our check on the differences between one host's dopants. The array's shape matters. For 147 dopants in two shapes of cell, scaled to one concentration, r²SCAN's change of gap differed by a median of 0.012 eV (28% of it), and for one in ten by over 0.04 eV, or more than its own size. The edges are the host's own, at Γ and at X, and each is the mean of any states that the dopant splits, at one k-point of the cell. Its own states, a split-off one or another valley may lie further into the gap."], "members": [{"member": "0.926% of the Si sites (4.5×10²⁰ cm⁻³)", "r²SCAN": -0.064, "TASK": -0.084, "LAK": -0.094}, {"member": "1.56% of the Si sites (7.6×10²⁰ cm⁻³)", "HSE06": -0.119, "r²SCAN": -0.084, "TASK": -0.117, "LAK": -0.129}, {"member": "3.12% of the Si sites (1.5×10²¹ cm⁻³)", "note": "Another site or form lies close, and the other methods might prefer it.", "HSE06": -0.171, "r²SCAN": -0.101, "TASK": -0.16, "LAK": -0.182}, {"member": "3.7% of the Si sites (1.8×10²¹ cm⁻³)", "note": "Another site or form lies close, and the other methods might prefer it. In HSE06, r²SCAN, TASK and LAK its effect on the Fermi level is uncertain.", "HSE06": -0.201, "r²SCAN": -0.134, "TASK": -0.204, "LAK": -0.227}, {"member": "6.25% of the Si sites (3.0×10²¹ cm⁻³)", "note": "In HSE06, r²SCAN, TASK and LAK its effect on the Fermi level is uncertain.", "HSE06": -0.282, "r²SCAN": -0.139, "TASK": -0.242, "LAK": -0.284}], "agreement": {"margin": 0.01, "all methods": {"on_each_member's_sign": {"agree": 5, "disagree": 0}, "on_each_pair's_order": {"agree": 9, "disagree": 0, "too_close_to_tell": 1}}, "TASK against r²SCAN": {"on_each_member's_sign": {"agree": 5, "disagree": 0}, "on_each_pair's_order": {"agree": 9, "disagree": 0, "too_close_to_tell": 1}, "mean_difference": -0.057, "mean_absolute_difference_as_percent_of_the_mean_size": 54.6, "mean_absolute_difference_in_changes_between_members_as_percent_of_their_mean_size": 101.5}, "LAK against r²SCAN": {"on_each_member's_sign": {"agree": 5, "disagree": 0}, "on_each_pair's_order": {"agree": 9, "disagree": 0, "too_close_to_tell": 1}, "mean_difference": -0.0788, "mean_absolute_difference_as_percent_of_the_mean_size": 75.5, "mean_absolute_difference_in_changes_between_members_as_percent_of_their_mean_size": 139.0}, "HSE06 against r²SCAN": {"on_each_member's_sign": {"agree": 4, "disagree": 0}, "on_each_pair's_order": {"agree": 5, "disagree": 0, "too_close_to_tell": 1}, "mean_difference": -0.0787, "mean_absolute_difference_as_percent_of_the_mean_size": 68.8, "mean_absolute_difference_in_changes_between_members_as_percent_of_their_mean_size": 165.2}}}, {"quantity": "the change in the gap once the lattice is free, in eV", "methods_and_checks": ["Plane-wave PAW calculations in VASP 6.6.1 (our patched build) of ordered supercells with the undoped lattice, on r²SCAN's structures (with rVV10 in a layered host), with no spin–orbit coupling. Our own script unfolds their bands onto the host's. None of these functionals has the carriers' dynamical screening, which narrows a real doped crystal's gap, and only the hybrid has part of their exchange. The gap's narrowing by carriers missed our check: for Si in β-Ga₂O₃ and Zn in GaAs, HSE06 gave only about 12% of that inferred from measurements, and the meta-GGAs about 5%. For 11 isovalent dopants in tetrahedral hosts and In₂O₃, HSE06's change of gap, with the lattice free, always had the measured sign, and a median error of 0.02 eV, or 18% (15 to 34% in the meta-GGAs). It missed our check on the differences between one host's dopants. The array's shape matters. For 147 dopants in two shapes of cell, scaled to one concentration, r²SCAN's change of gap differed by a median of 0.012 eV (28% of it), and for one in ten by over 0.04 eV, or more than its own size. The edges are the host's own, at Γ and at X, and each is the mean of any states that the dopant splits, at one k-point of the cell. Its own states, a split-off one or another valley may lie further into the gap. To that is added the undoped host's change of gap, in r²SCAN, under the strain that would free the doped cell."], "members": [{"member": "0.926% of the Si sites (4.5×10²⁰ cm⁻³)", "r²SCAN": -0.062, "TASK": -0.082, "LAK": -0.091}, {"member": "1.56% of the Si sites (7.6×10²⁰ cm⁻³)", "HSE06": -0.115, "r²SCAN": -0.08, "TASK": -0.113, "LAK": -0.125}, {"member": "3.12% of the Si sites (1.5×10²¹ cm⁻³)", "note": "Another site or form lies close, and the other methods might prefer it.", "HSE06": -0.163, "r²SCAN": -0.093, "TASK": -0.152, "LAK": -0.174}, {"member": "3.7% of the Si sites (1.8×10²¹ cm⁻³)", "note": "Another site or form lies close, and the other methods might prefer it. In HSE06, r²SCAN, TASK and LAK its effect on the Fermi level is uncertain.", "HSE06": -0.191, "r²SCAN": -0.125, "TASK": -0.194, "LAK": -0.217}, {"member": "6.25% of the Si sites (3.0×10²¹ cm⁻³)", "note": "In HSE06, r²SCAN, TASK and LAK its effect on the Fermi level is uncertain.", "HSE06": -0.265, "r²SCAN": -0.122, "TASK": -0.226, "LAK": -0.267}], "agreement": {"margin": 0.01, "all methods": {"on_each_member's_sign": {"agree": 5, "disagree": 0}, "on_each_pair's_order": {"agree": 9, "disagree": 0, "too_close_to_tell": 1}}, "TASK against r²SCAN": {"on_each_member's_sign": {"agree": 5, "disagree": 0}, "on_each_pair's_order": {"agree": 9, "disagree": 0, "too_close_to_tell": 1}, "mean_difference": -0.057, "mean_absolute_difference_as_percent_of_the_mean_size": 59.1, "mean_absolute_difference_in_changes_between_members_as_percent_of_their_mean_size": 121.4}, "LAK against r²SCAN": {"on_each_member's_sign": {"agree": 5, "disagree": 0}, "on_each_pair's_order": {"agree": 9, "disagree": 0, "too_close_to_tell": 1}, "mean_difference": -0.0784, "mean_absolute_difference_as_percent_of_the_mean_size": 81.3, "mean_absolute_difference_in_changes_between_members_as_percent_of_their_mean_size": 166.1}, "HSE06 against r²SCAN": {"on_each_member's_sign": {"agree": 4, "disagree": 0}, "on_each_pair's_order": {"agree": 5, "disagree": 0, "too_close_to_tell": 1}, "mean_difference": -0.0785, "mean_absolute_difference_as_percent_of_the_mean_size": 74.8, "mean_absolute_difference_in_changes_between_members_as_percent_of_their_mean_size": 200.0}}}, {"quantity": "the Fermi level's depth into the conduction band, in eV", "methods_and_checks": ["Plane-wave PAW calculations in VASP 6.6.1 (our patched build) of ordered supercells with the undoped lattice, on r²SCAN's structures (with rVV10 in a layered host), with no spin–orbit coupling. Our own script unfolds their bands onto the host's. The rise of the absorption edge, or of the Fermi level over the valence edge, missed our check: for 10 donors in oxides and GaN, HSE06's was always above the measured one, by a median of 0.24 eV, or 82%, and the meta-GGAs' by 0.23 to 0.29 eV. It had the right order in 39 of the 41 pairs of one lab's samples that differ by over 0.05 eV. Between two shapes of cell, for 120 donors and acceptors in r²SCAN, the dopant's effect on the Fermi level differed by a median of 0.006 eV (2% of its depth), and for one in ten by over 0.04 eV (9%). Its effect on the mass differed by under 4% of the mass for nine in ten."], "members": [{"member": "0.926% of the Si sites (4.5×10²⁰ cm⁻³)", "r²SCAN": 0.437, "TASK": 0.47, "LAK": 0.42}, {"member": "1.56% of the Si sites (7.6×10²⁰ cm⁻³)", "HSE06": 0.637, "r²SCAN": 0.608, "TASK": 0.653, "LAK": 0.588}, {"member": "3.12% of the Si sites (1.5×10²¹ cm⁻³)", "note": "Another site or form lies close, and the other methods might prefer it.", "HSE06": 0.951, "r²SCAN": 0.902, "TASK": 0.974, "LAK": 0.883}, {"member": "3.7% of the Si sites (1.8×10²¹ cm⁻³)", "note": "Another site or form lies close, and the other methods might prefer it. In HSE06, r²SCAN, TASK and LAK its effect on the Fermi level is uncertain.", "HSE06": 1.084, "r²SCAN": 1.019, "TASK": 1.101, "LAK": 1.004}, {"member": "6.25% of the Si sites (3.0×10²¹ cm⁻³)", "note": "In HSE06, r²SCAN, TASK and LAK its effect on the Fermi level is uncertain.", "HSE06": 1.423, "r²SCAN": 1.313, "TASK": 1.427, "LAK": 1.312}], "agreement": {"margin": 0.03, "all methods": {"on_each_member's_sign": {"agree": 5, "disagree": 0}, "on_each_pair's_order": {"agree": 10, "disagree": 0}}, "TASK against r²SCAN": {"on_each_member's_sign": {"agree": 5, "disagree": 0}, "on_each_pair's_order": {"agree": 10, "disagree": 0}, "mean_difference": 0.0692, "mean_absolute_difference_as_percent_of_the_mean_size": 8.1, "mean_absolute_difference_in_changes_between_members_as_percent_of_their_mean_size": 9.2}, "LAK against r²SCAN": {"on_each_member's_sign": {"agree": 5, "disagree": 0}, "on_each_pair's_order": {"agree": 10, "disagree": 0}, "mean_difference": -0.0144, "mean_absolute_difference_as_percent_of_the_mean_size": 1.7, "mean_absolute_difference_in_changes_between_members_as_percent_of_their_mean_size": 1.9}, "HSE06 against r²SCAN": {"on_each_member's_sign": {"agree": 4, "disagree": 0}, "on_each_pair's_order": {"agree": 6, "disagree": 0}, "mean_difference": 0.0633, "mean_absolute_difference_as_percent_of_the_mean_size": 6.6, "mean_absolute_difference_in_changes_between_members_as_percent_of_their_mean_size": 11.6}}}, {"quantity": "the electrons' optical mass, in free electron masses", "methods_and_checks": ["Plane-wave PAW calculations in VASP 6.6.1 (our patched build) of ordered supercells with the undoped lattice, on r²SCAN's structures (with rVV10 in a layered host), with no spin–orbit coupling. Our own script unfolds their bands onto the host's. The masses missed our check against measured plasma energies: for 10 pairs of host and dopant, HSE06's median error was 32%, and the meta-GGAs' 19 to 34%. In HSE06, Mo in In₂O₃ got no mass, and counts as a miss. P in Ge was within 1%, Sn in In₂O₃ about 10% too light, C in GaAs 45% too heavy, and Nb in SrTiO₃ 65% too light. Two labs' masses for Al in ZnO themselves differ by a factor of 1.8. Between two shapes of cell, for 120 donors and acceptors in r²SCAN, the dopant's effect on the Fermi level differed by a median of 0.006 eV (2% of its depth), and for one in ten by over 0.04 eV (9%). Its effect on the mass differed by under 4% of the mass for nine in ten."], "members": [{"member": "0.926% of the Si sites (4.5×10²⁰ cm⁻³)", "r²SCAN": 0.36, "TASK": 0.337, "LAK": 0.371}, {"member": "1.56% of the Si sites (7.6×10²⁰ cm⁻³)", "HSE06": 0.363, "r²SCAN": 0.379, "TASK": 0.354, "LAK": 0.387}, {"member": "3.12% of the Si sites (1.5×10²¹ cm⁻³)", "note": "Another site or form lies close, and the other methods might prefer it.", "HSE06": 0.407, "r²SCAN": 0.43, "TASK": 0.4, "LAK": 0.434}, {"member": "3.7% of the Si sites (1.8×10²¹ cm⁻³)", "note": "Another site or form lies close, and the other methods might prefer it. In HSE06, r²SCAN, TASK and LAK its effect on the Fermi level is uncertain.", "HSE06": 0.427, "r²SCAN": 0.459, "TASK": 0.43, "LAK": 0.462}, {"member": "6.25% of the Si sites (3.0×10²¹ cm⁻³)", "note": "In HSE06, r²SCAN, TASK and LAK its effect on the Fermi level is uncertain.", "HSE06": 0.457, "r²SCAN": 0.489, "TASK": 0.453, "LAK": 0.486}], "agreement": {"margin": 0.04, "all methods": {"on_each_member's_sign": {"agree": 5, "disagree": 0}, "on_each_pair's_order": {"agree": 7, "disagree": 0, "too_close_to_tell": 3}}, "TASK against r²SCAN": {"on_each_member's_sign": {"agree": 5, "disagree": 0}, "on_each_pair's_order": {"agree": 7, "disagree": 0, "too_close_to_tell": 3}, "mean_difference": -0.0286, "mean_absolute_difference_as_percent_of_the_mean_size": 6.8, "mean_absolute_difference_in_changes_between_members_as_percent_of_their_mean_size": 9.2}, "LAK against r²SCAN": {"on_each_member's_sign": {"agree": 5, "disagree": 0}, "on_each_pair's_order": {"agree": 7, "disagree": 0, "too_close_to_tell": 3}, "mean_difference": 0.0046, "mean_absolute_difference_as_percent_of_the_mean_size": 1.4, "mean_absolute_difference_in_changes_between_members_as_percent_of_their_mean_size": 9.8}, "HSE06 against r²SCAN": {"on_each_member's_sign": {"agree": 4, "disagree": 0}, "on_each_pair's_order": {"agree": 4, "disagree": 0, "too_close_to_tell": 2}, "mean_difference": -0.0258, "mean_absolute_difference_as_percent_of_the_mean_size": 5.9, "mean_absolute_difference_in_changes_between_members_as_percent_of_their_mean_size": 15.9}}}, {"quantity": "the electrons' optical mass over that of the undoped host's rigid bands with as many, less one, in %", "methods_and_checks": ["Plane-wave PAW calculations in VASP 6.6.1 (our patched build) of ordered supercells with the undoped lattice, on r²SCAN's structures (with rVV10 in a layered host), with no spin–orbit coupling. Our own script unfolds their bands onto the host's. Between two shapes of cell, for 120 donors and acceptors in r²SCAN, the dopant's effect on the Fermi level differed by a median of 0.006 eV (2% of its depth), and for one in ten by over 0.04 eV (9%). Its effect on the mass differed by under 4% of the mass for nine in ten."], "members": [{"member": "0.926% of the Si sites (4.5×10²⁰ cm⁻³)", "r²SCAN": 3.0, "TASK": 3.0, "LAK": 4.0}, {"member": "1.56% of the Si sites (7.6×10²⁰ cm⁻³)", "HSE06": 0.0, "r²SCAN": 2.0, "TASK": 2.0, "LAK": 2.0}, {"member": "3.12% of the Si sites (1.5×10²¹ cm⁻³)", "note": "Another site or form lies close, and the other methods might prefer it.", "HSE06": 1.0, "r²SCAN": 4.0, "TASK": 4.0, "LAK": 4.0}, {"member": "3.7% of the Si sites (1.8×10²¹ cm⁻³)", "note": "Another site or form lies close, and the other methods might prefer it. In HSE06, r²SCAN, TASK and LAK its effect on the Fermi level is uncertain.", "HSE06": 4.0, "r²SCAN": 8.0, "TASK": 9.0, "LAK": 8.0}, {"member": "6.25% of the Si sites (3.0×10²¹ cm⁻³)", "note": "In HSE06, r²SCAN, TASK and LAK its effect on the Fermi level is uncertain.", "HSE06": 1.0, "r²SCAN": 6.0, "TASK": 5.0, "LAK": 4.0}], "agreement": {"margin": 8.0, "all methods": {"on_each_member's_sign": {"agree": 0, "disagree": 0, "too_close_to_tell": 5}, "on_each_pair's_order": {"agree": 0, "disagree": 0, "too_close_to_tell": 10}}, "TASK against r²SCAN": {"on_each_member's_sign": {"agree": 0, "disagree": 0, "too_close_to_tell": 5}, "on_each_pair's_order": {"agree": 0, "disagree": 0, "too_close_to_tell": 10}, "mean_difference": 0.0, "mean_absolute_difference_as_percent_of_the_mean_size": null, "mean_absolute_difference_in_changes_between_members_as_percent_of_their_mean_size": null}, "LAK against r²SCAN": {"on_each_member's_sign": {"agree": 0, "disagree": 0, "too_close_to_tell": 5}, "on_each_pair's_order": {"agree": 0, "disagree": 0, "too_close_to_tell": 10}, "mean_difference": -0.2, "mean_absolute_difference_as_percent_of_the_mean_size": null, "mean_absolute_difference_in_changes_between_members_as_percent_of_their_mean_size": null}, "HSE06 against r²SCAN": {"on_each_member's_sign": {"agree": 0, "disagree": 0, "too_close_to_tell": 4}, "on_each_pair's_order": {"agree": 0, "disagree": 0, "too_close_to_tell": 6}, "mean_difference": -3.5, "mean_absolute_difference_as_percent_of_the_mean_size": null, "mean_absolute_difference_in_changes_between_members_as_percent_of_their_mean_size": null}}}, {"quantity": "the lattice's mean linear strain over the dopants' density, in Å³", "methods_and_checks": ["r²SCAN in VASP 6.6.1 (our patched build): the stress of an ordered supercell, relaxed at the undoped lattice, over the host's stiffness. Against measured lattices, for 17 dopants in Si, Ge, diamond, GaAs, GaSb and two oxides, the median error in the strain over the dopants' density was 0.25 Å³, or 9%, with every sign right, which passed our check. In those oxides, Nb's in SrTiO₃ was 1% too large, and Sn's in In₂O₃ 37% too small. It has no layered host."], "members": [{"member": "0.926% of the Si sites (4.5×10²⁰ cm⁻³)", "r²SCAN": 2.61}, {"member": "1.56% of the Si sites (7.6×10²⁰ cm⁻³)", "r²SCAN": 2.67}, {"member": "3.12% of the Si sites (1.5×10²¹ cm⁻³)", "note": "Another site or form lies close, and the other methods might prefer it.", "r²SCAN": 2.76}, {"member": "3.7% of the Si sites (1.8×10²¹ cm⁻³)", "note": "Another site or form lies close, and the other methods might prefer it. In HSE06, r²SCAN, TASK and LAK its effect on the Fermi level is uncertain.", "r²SCAN": 2.84}, {"member": "6.25% of the Si sites (3.0×10²¹ cm⁻³)", "note": "In HSE06, r²SCAN, TASK and LAK its effect on the Fermi level is uncertain.", "r²SCAN": 2.87}]}]}